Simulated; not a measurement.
{"formula": "BaZrZnAs3", "space_group": "P2_1/m", "property": "band gap", "method": {"name": "HSE06, without phonons or spin–orbit coupling", "program": "dft", "known_error": "In our tests HSE06 closed several narrow gaps, of up to 0.3 eV, and an optical one of 0.75 eV. A zero can also be false where the real crystal has a lower symmetry."}, "values": {"band_gap_eV": 0.0}, "structure": {"cell": {"a": 8.609, "b": 4.013, "c": 9.383, "beta": 111.94}, "sites": [["Ba", "2e", 0.2217, 0.25, 0.2498], ["Zr", "2e", 0.6789, 0.25, 0.1404], ["Zn", "2e", 0.0908, 0.25, 0.6], ["As", "2e", 0.1081, 0.25, 0.8679], ["As", "2e", 0.5285, 0.25, 0.8329], ["As", "2e", 0.7636, 0.25, 0.4552]], "relaxed_in": "r²SCAN+rVV10", "starting_structure": "a calculated one from the Alexandria database"}, "ground_state": {"method": "r²SCAN+rVV10", "program": "dft", "energy_above_hull_meV_per_atom": 92, "band_gap_eV": 0.0, "magnetic_order": "none"}, "run_times": {"this_property": ["HSE06 single point with band energies (12 atoms, 70 k-points, bands at 12 k-points): 40 s on 16 vCPUs (Intel Xeon)."]}}